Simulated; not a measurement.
{"formula": "Li2CoCl4", "space_group": "P2/m", "property": "band gap", "method": {"name": "HSE06, without phonons or spin–orbit coupling", "program": "dft", "known_error": "In our tests on 44 magnetic insulators of 3d metals, HSE06 missed the measured gap, mostly an edge of absorption, by 0.7 eV on average, and was usually too wide."}, "notes": ["Whether the gap is direct is judged in the zone of the magnetic cell, which is twice as large as the crystal's primitive cell and folds its bands.", "Excitations within a partly filled d shell can absorb light far below this gap.", "The remaining notes are on the crystal's structure and ground state.", "r²SCAN+U can choose the wrong magnetic order, or give one to a crystal that really has none.", "With a U, an order of the d orbitals can distort a crystal far more than it really does."], "values": {"band_gap_eV": 4.34, "gap_type": "indirect", "least_direct_gap_eV": 4.41, "sizes_of_the_largest_moments_within_atomic_spheres_μB": {"Co": 2.69}}, "measured": ["Measured on Li2CoCl4 (Cmmm): ordered moment 2.1 μB (for Co, 1.5 K, zero-field neutron powder diffraction).", "Measured on Li2CoCl4 (Cmmm): ordered moment 2.19 μB (for Co, in a crystal that orders only below 7 K, at 3.5 K, by neutron diffraction, on a powder)."], "structure": {"cell": {"a": 6.261, "b": 3.597, "c": 6.296, "beta": 109.55}, "sites": [["Li", "1a", 0, 0, 0], ["Li", "1g", 0.5, 0, 0.5], ["Co", "1e", 0.5, 0.5, 0], ["Cl", "2m", 0.2692, 0, 0.7669], ["Cl", "2n", 0.2608, 0.5, 0.2391]], "relaxed_in": "r²SCAN+U (U = 2.3 eV on Co)", "starting_structure": "a calculated one from the Materials Project"}, "ground_state": {"method": "r²SCAN+U", "program": "dft", "energy_above_hull_meV_per_atom": 0, "band_gap_eV": 3.28, "magnetic_order": "antiferromagnetic"}, "notes_on_the_results": {"notes": ["The remaining notes are on the crystal's structure and ground state.", "The crystal's structure is within 0.1 Å of space group Cmmm.", "The crystal's relaxation began in space group Cmmm with 7 atoms in the primitive cell, and didn't keep that symmetry."]}, "run_times": {"this_property": ["HSE06 single point with band energies (14 atoms, 30 k-points, bands at 8 k-points, spin-polarised): 55 s on 16 vCPUs (AMD EPYC)."]}}